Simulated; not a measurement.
{"formula": "MnNiAs4", "space_group": "P2/m", "property": "altermagnetism and spin splitting", "method": {"name": "r²SCAN", "program": "dft", "known_error": "Its classing of a given order agreed with a second analysis for all 137 antiferromagnets in our tests, so it is as sure as the calculated order and structure."}, "notes": ["These values belong to the calculated collinear order, which may well not be the real one, and another order would have others.", "The remaining notes are on the crystal's structure and ground state.", "r²SCAN can give a metal moments that are too large, or that the real one lacks, and can choose the wrong order."], "caution": "The crystal's structure or ground state is in some doubt; see the notes after the results.", "values": {"is_altermagnet": false, "largest_spin_moment_within_a_sphere_μB": 3.05}, "structure": {"cell": {"a": 4.97, "b": 3.476, "c": 5.971, "beta": 90.11}, "sites": [["Mn", "1a", 0, 0, 0], ["Ni", "1h", 0.5, 0.5, 0.5], ["As", "2m", 0.2002, 0, 0.38], ["As", "2n", 0.315, 0.5, 0.8637]], "relaxed_in": "r²SCAN", "starting_structure": "a calculated one from the Open Quantum Materials Database"}, "ground_state": {"method": "r²SCAN", "program": "dft", "energy_above_hull_meV_per_atom": 27, "magnetic_order": "antiferromagnetic"}, "notes_on_the_results": {"notes": ["In the calculated order, spins are parallel out to 3.48 Å, and opposed in all of the Mn–Mn pairs at 4.97 Å and in all at 5.97 Å. The real crystal's pattern can be another.", "It isn't an altermagnet, since a translation takes one spin's atoms to the other's, which makes the two spins' bands the same at every k-point. None of the orders that were searched is one.", "The remaining notes are on the crystal's structure and ground state.", "The crystal's relaxation moved far from the starting structure."]}}